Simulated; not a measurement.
{"formula": "MnAl5", "space_group": "I4/mcm", "property": "orbital make-up of the electronic states", "method": {"name": "r²SCAN, with Löwdin's projections of the states", "program": "our DFT code", "known_error": "In our tests on 61 crystals, our DFT code and VASP agreed within 0.05 eV on a centre and 1 point on a share nine times in ten, but another choice of orbitals often changes a share by 10 to 60% of itself, and typically moves a centre by 0.1 eV, or by 0.3 for an early metal's d and 0.7 for a metal's p."}, "notes": ["Our DFT code projects the states on free atoms' orbitals, made orthogonal by Löwdin's method, and our own script averages over energy, so counts and shares are approximate.", "A shell's centre is the mean energy of the middle 80% of its filled states, over all its element's atoms, and its marks are the means around their 10% and 90% points. Its count includes its share of the bonds, so a formally empty shell has one too.", "Energies are from the Fermi level, and states are counted down to −12 eV, or −17 for Al 3p. A shell may have gaps between its marks, so its centre is a mean and needn't be a level. Weight in a distant band can pull a mark far out, and the centre too.", "Densities of states are of both spins, and are converged to about 5%, except beside narrow peaks and in dips. Those at the Fermi level are averaged over about 0.1 eV, so beside a steep edge they take in its tail.", "The rest of the states lies in shells that aren't named, such as most elements' outer s, or in no orbital, as between the atoms. Most metals' empty p shells aren't projected on, so their neighbours' counts and shares take in part of that weight.", "The remaining notes are on the crystal's structure and ground state.", "r²SCAN can give a metal moments that are too large, or that the real one lacks, and can choose the wrong order."], "structure": {"cell": {"a": 6.303, "c": 9.858}, "sites": [["Mn", "4a", 0, 0, 0.25], ["Al", "4c", 0, 0, 0], ["Al", "16l", 0.1601, 0.6601, 0.1445]], "relaxed_in": "r²SCAN", "starting_structure": "a calculated one from the Alexandria database"}, "values": {"filled_shells": {"Mn 3d": {"electrons_per_atom": 6.0, "centre_eV": -2.05, "lower_mark_eV": -3.9, "upper_mark_eV": -0.6}, "Al 3p": {"electrons_per_atom": 2.1, "centre_eV": -3.68, "lower_mark_eV": -7.9, "upper_mark_eV": -0.7}}, "states_at_the_fermi_level_per_eV_per_atom": 0.46, "mean_states_per_eV_per_atom_in_ranges_from_the_fermi_level": {"−1.5 to 0 eV": 0.58, "−0.3 to 0 eV": 0.47, "0 to 0.3 eV": 0.37, "0 to 1.5 eV": 0.4}, "shares_at_the_fermi_level_percent": {"Al 3p": 54, "Mn 3d": 30, "the rest": 16}, "states_at_the_fermi_level_per_eV_per_atom_of_its_element": {"Mn 3d": 0.84, "Al 3p": 0.3}}, "ground_state": {"method": "r²SCAN", "program": "our DFT code", "energy_above_hull_meV_per_atom": 89, "magnetic_order": "antiferromagnetic"}, "notes_on_the_results": {"notes": ["Within 1.5 eV of the Fermi level the density of states, per eV and atom and averaged over about 0.1 eV, is highest (0.82) at −1.30 eV. Within 1.5 eV of the Fermi level it is lowest (0.19) at the upper end of that range."]}, "run_times": {"this_property": ["Our DFT code, r²SCAN single point with density of states (24 atoms, 144 k-points, 847-point k-mesh for the density of states, spin-polarised): 34 s on 16 vCPUs (AMD EPYC)."]}}